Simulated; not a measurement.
{"formula": "La3NS3", "space_group": "Pnma", "property": "surface energy and band edges", "of": {"face": "(1 0 0)", "termination": "LaS, with S at 1.07 Å beneath it as cut"}, "method": {"name": "r²SCAN on a slab, with HSE06 for the band edges that are marked so", "program": "dft", "known_error": "In our tests on ten faces, ionisation energies were on average 0.4 eV off in HSE06 and 0.8 in r²SCAN, and up to 1.1 and 1.7 too low (MgO), and seven faces' affinities 0.3 and 0.4 eV off on average, and up to 0.9 and 1.2; the surface energy is untested."}, "notes": ["Those differ slightly, which adds to the error of any difference between the runs, and can by itself fail a check.", "The slab is bare and stoichiometric. A learned potential (PET-OMat) chose its cut and starting positions, from which r²SCAN relaxed it, with its middle held. A reconstruction may have been missed.", "The remaining notes are on the crystal's structure and ground state.", "The gap in r²SCAN is typically 20 to 30% too narrow, by our tests."], "values": {"surface_energy_J_per_m2": 0.45, "ionisation_energy_eV": 4.83, "electron_affinity_eV": 3.17, "ionisation_energy_hse06_eV": 5.2, "electron_affinity_hse06_eV": 3.03, "gap_at_face_eV": 1.66, "tensile_surface_stress_averaged_over_directions_N_per_m": 1.0, "outer_atoms_move_out_from_slab_middle_A": {"La": -0.14, "S": 0.09}}, "structure": {"cell": {"a": 12.317, "b": 4.165, "c": 13.268}, "sites": [["La", "4c", 0.0364, 0.25, 0.1522], ["La", "4c", 0.0913, 0.25, 0.626], ["La", "4c", 0.226, 0.25, 0.8693], ["N", "4c", 0.0525, 0.25, 0.7978], ["S", "4c", 0.0751, 0.25, 0.3925], ["S", "4c", 0.2681, 0.25, 0.203], ["S", "4c", 0.3579, 0.25, 0.5003]], "relaxed_in": "r²SCAN", "starting_structure": "a calculated one from the Materials Project", "slab": {"atoms": 56, "thickness_A": 24.6, "surface_cell": {"a": 4.17, "b": 13.27, "gamma": 90.0}}}, "ground_state": {"method": "r²SCAN", "program": "dft", "energy_above_hull_meV_per_atom": 0, "magnetic_order": "none"}, "notes_on_the_results": {"notes": ["The cut breaks 10.9 La–S (2.93 to 3.23 Å) bonds per nm², besides 3.6 La–S (3.68 Å) contacts, for the two new faces together."]}, "run_times": {"this_property": ["The learned potential PET-OMat, first guess at the structure, which DFT may not use (28 atoms): 14 s on 4 vCPUs (AMD EPYC).", "The learned potential PET-OMat, screening and relaxations of candidate slabs, 3 runs (at most 128 atoms): from 41 s (1 face) to 12 min (15 faces) on 16 vCPUs, summing to 15 min.", "r²SCAN relaxation in a fixed cell, 6 runs (cell with vacuum): from 32 s (28 atoms, 8 k-points, 5 steps) to 68 s (56 atoms, 8 k-points, 5 steps) on 16 vCPUs (AMD EPYC), summing to 5.2 min.", "r²SCAN single point, 7 runs (28 atoms): from 17 s (3 k-points, cell with vacuum) to 85 s (10 k-points, cell with vacuum) on 4 vCPUs (AMD EPYC), summing to 5.1 min.", "r²SCAN single point, 5 runs (cell with vacuum): from 22 s (56 atoms, 10 k-points) to 57 s (84 atoms, 10 k-points) on 16 vCPUs (AMD EPYC), summing to 2.9 min.", "r²SCAN single point with band energies, 3 runs (10 k-points, cell with vacuum): from 45 s (56 atoms, bands at 21 k-points) to 1.9 min (84 atoms, bands at 15 k-points) on 16 vCPUs (AMD EPYC), summing to 4.4 min.", "r²SCAN single point with band energies, 2 runs (28 atoms, bands at 1 k-point): 40 s (12 k-points) and 56 s (24 k-points) on 4 vCPUs (AMD EPYC).", "HSE06 single point (28 atoms, 12 k-points): 24 s on 32 vCPUs (AMD EPYC).", "HSE06 single point, 3 runs (3 k-points, cell with vacuum): from 2.8 min (28 atoms) to 46 min (56 atoms) on 16 vCPUs (AMD EPYC), summing to 52 min.", "Together these used 22 vCPU-hours.", "These runs were for 3 cuts of its faces together."]}}